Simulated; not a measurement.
{"material": "amorphous SiO₂/largely crystalline HfO₂ with an oxide layer of Bi, at 10.9×10¹⁴ cations/cm²", "family": "thinner and thicker dipole layers between amorphous silica and largely crystalline hafnia", "design": {"dopant": "Bi", "codopant": null, "share": 50, "cations": 12}, "added_cations_1e14_per_cm2": {"Bi": 10.88}, "method": "Learned potentials made this structure. NEP89 quenched the two films, and PET-MAD relaxed them, and then, with every mass set to 25 u, melted the middle of the stack at 5000 K, held it at 3200 K for 4.5 ps, cooled it to 1400 K in 9 ps and then to 100 K, and relaxed it. r²SCAN at 500 eV (PAW, Γ point, dipole correction) then relaxed it for up to 12 steps, towards 0.12 eV/Å. Atoms tagged 0 stayed where the potentials put them, and those tagged 2 moved as one body. The undoped stacks' and crystalline oxides' values were calculated beforehand in the DFT code, with the same PAW files. A threshold shift is the vacuum step of a blank, which is the same stack with a layer of HfO₂, less this stack's. The blank's layer has as many cations as this one. What HSE06 adds to the blank is taken from a blank with eight. No cell was tested for whether bonds still join the silica to the hafnia.", "check_against_measurements": "At this dose the method failed its check. With La, Al and Y, mean shifts from the blank were 0.37 V off, where predicting no shift gives 0.29, though the three came out in the measured order. From the stack with no layer, which wasn't the check's zero, they were 0.20 V off. The measured values were interpolated or scaled from other doses, and the other elements and quantities are unchecked at this one. No measured shift was compared for Bi.", "limits": "There is no silicon channel, gate metal or fixed charge, and the layer was put at the interface by hand. The potentials have no explicit long-range electrostatics. PET-MAD's energies favour large dipoles more than r²SCAN's do, so it probably exaggerates differences between layers. The slab's free faces can set its gap. The melt's height is fixed by an assumed volume for each oxide, which the added thickness mostly repeats.", "note": "This is one small glass. Its step scatters from glass to glass by 0.6 to 1.2 V, depending on the layer, so only the mean of many is a prediction. A state's shares are as the DFT code divides it among the atoms, and another division would give other shares.", "zero_of_the_shifts": "The blank only adds HfO₂ to HfO₂, which should shift nothing, yet its vacuum step lies 0.41 ± 0.05 V from that of the stack with no layer, for an unknown cause. So the zero of these shifts is unsure by about that much, and those from the blank were mostly more negative than the measured ones.", "threshold_shift_of_all_cells_V": {"mean": -0.987, "standard_error": 0.062, "cells": 127, "mean_from_the_stack_with_no_layer": -0.577}, "r2SCAN": {"vacuum_step_hafnia_less_silica_eV": -0.094, "slab_gap_eV": 2.618, "highest_filled_state_shares": {"O": 0.84, "Si": 0.02, "Hf": 0.02, "Bi": 0.12}, "lowest_empty_state_shares": {"O": 0.41, "Si": 0.01, "Hf": 0.01, "Bi": 0.58}, "threshold_shift_V": -1.889, "largest_force_left_eV_per_angstrom": 0.291, "dopants": {"Bi": {"effective_coordination_number": 3.47, "oxygen_bond_angstrom": 2.173, "share_of_its_oxygens_on_Si": 0.35, "share_of_its_oxygens_on_Hf": 0.53}}, "Si_O_Si_bridges": 42, "oxygens_on_one_Si": 12, "O_O_bonds": 0}, "structure_from_the_learned_potentials": {"cell_angstrom": [10.5, 10.5, 31.0], "elements": "O Si O O O O O O O O O O O Si Si Si O O Si Si O O O O Si Si O Si Si O Si O Si O O O O Si O Si Si O O O Si O O O O O Si O O O O O O O Si O Si O Si O O Si Si Si Si O O O Hf O O Hf Hf O O O O O O O O O O O O Hf O O O Hf O Hf O O O O O O Hf O Hf O O Hf Hf Hf O O Hf O O O Hf Hf O O O O Hf O Hf Hf O Hf O Hf O Hf O O Hf Hf O O O Hf O O O Hf O Bi Bi O Bi O O O Bi O O O Bi O O O Bi Bi Bi Bi O Bi O Bi Bi O O O O O", "tags": "011001110001000011001101111100011001001110000010100101100001111000110011111211222221112122211112112122211122112122221122112121221122211222111212111111111111111111111111111111", "positions_angstrom": [[9.02, 7.674, 5.954], [6.646, 4.023, 14.866], [0.736, 7.361, 10.594], [6.569, 7.898, 8.564], [5.704, 0.952, 7.606], [3.053, 9.989, 12.193], [5.47, 4.598, 13.859], [2.872, 1.236, 9.973], [7.184, 9.766, 6.017], [5.627, 4.313, 5.388], [6.888, 3.154, 7.273], [4.283, 3.714, 11.725], [9.786, 10.264, 5.914], [10.114, 6.482, 6.292], [3.222, 9.884, 6.235], [6.782, 3.162, 5.645], [5.963, 3.633, 16.226], [0.045, 6.834, 18.034], [4.653, 4.762, 6.654], [9.652, 3.538, 5.929], [4.015, 6.195, 12.464], [9.392, 1.578, 10.375], [3.261, 10.345, 7.787], [5.638, 2.627, 9.652], [4.655, 7.044, 11.247], [9.852, 7.942, 11.248], [5.502, 8.289, 11.83], [1.356, 6.961, 17.004], [9.175, 4.836, 8.551], [6.327, 1.685, 5.154], [5.993, 0.391, 6.082], [7.556, 10.044, 10.193], [1.978, 7.84, 9.633], [0.166, 2.249, 5.788], [3.303, 5.57, 6.23], [1.065, 2.871, 11.299], [5.41, 5.811, 7.62], [2.508, 6.942, 6.647], [9.301, 3.23, 12.439], [7.914, 2.467, 12.772], [7.829, 8.712, 9.254], [2.224, 7.022, 8.239], [3.272, 8.268, 6.154], [9.987, 6.098, 7.884], [8.67, 9.215, 6.445], [1.891, 0.118, 5.613], [7.807, 5.183, 14.737], [4.352, 3.371, 7.491], [8.077, 0.861, 12.455], [10.084, 5.055, 5.482], [0.534, 0.724, 6.317], [9.704, 4.249, 9.974], [1.067, 7.062, 5.935], [1.761, 9.422, 9.528], [5.598, 6.127, 10.267], [8.748, 9.251, 8.066], [8.274, 3.358, 5.073], [9.363, 3.619, 7.512], [5.638, 2.512, 8.079], [6.894, 3.223, 11.765], [8.756, 0.263, 11.086], [3.404, 7.63, 10.398], [10.032, 2.997, 10.962], [4.597, 10.316, 5.514], [0.81, 0.624, 7.946], [6.348, 6.304, 8.82], [5.46, 2.706, 11.244], [4.07, 4.679, 13.048], [2.168, 0.381, 8.836], [7.698, 5.417, 8.815], [5.169, 1.248, 11.875], [9.844, 9.591, 11.406], [0.218, 7.635, 20.554], [7.365, 7.52, 18.231], [9.07, 6.374, 20.13], [2.047, 0.837, 25.494], [2.009, 10.33, 21.734], [2.013, 1.211, 20.029], [3.796, 7.236, 25.926], [3.796, 10.043, 25.867], [7.295, 10.045, 25.874], [7.298, 1.986, 25.925], [3.796, 4.794, 25.872], [9.485, 7.219, 12.649], [7.335, 3.717, 22.251], [1.866, 6.508, 20.275], [9.036, 4.84, 23.918], [3.819, 6.23, 21.914], [9.045, 7.561, 24.111], [9.045, 0.839, 25.497], [5.545, 10.088, 23.913], [7.325, 8.943, 22.24], [0.223, 6.26, 22.113], [5.603, 10.304, 21.749], [0.311, 8.921, 22.233], [2.046, 6.088, 25.499], [6.982, 10.032, 16.45], [7.178, 7.995, 14.702], [9.035, 10.089, 23.912], [1.45, 0.658, 14.024], [7.294, 4.796, 25.88], [5.545, 4.84, 23.917], [5.547, 0.838, 25.498], [5.803, 9.061, 20.209], [5.565, 5.181, 21.847], [3.741, 8.963, 22.106], [3.796, 1.984, 25.924], [0.297, 3.424, 24.399], [0.317, 2.513, 20.524], [2.035, 5.158, 21.813], [2.044, 4.836, 23.916], [0.328, 3.506, 18.551], [3.798, 8.674, 24.396], [2.047, 2.309, 24.107], [5.546, 7.561, 24.113], [2.044, 10.084, 23.911], [2.021, 10.238, 18.272], [9.024, 5.15, 21.876], [0.294, 10.043, 25.864], [0.297, 7.236, 25.924], [0.336, 0.976, 21.979], [2.123, 3.709, 20.423], [0.297, 8.673, 24.394], [3.931, 10.26, 18.295], [7.296, 3.429, 24.401], [9.042, 10.354, 21.747], [7.298, 7.237, 25.927], [3.797, 3.425, 24.398], [0.269, 3.692, 22.231], [7.382, 2.509, 20.561], [0.298, 1.984, 25.923], [9.045, 6.09, 25.502], [5.549, 2.311, 24.112], [7.144, 3.175, 18.6], [7.318, 7.71, 20.402], [5.547, 6.089, 25.502], [9.046, 2.313, 24.11], [0.295, 4.794, 25.87], [7.328, 6.291, 22.004], [3.768, 2.508, 20.597], [3.801, 3.711, 22.313], [2.046, 7.558, 24.109], [7.292, 0.969, 22.0], [7.296, 8.678, 24.398], [2.42, 5.797, 17.247], [3.85, 7.664, 20.231], [4.514, 10.082, 10.698], [5.664, 1.24, 20.107], [2.392, 9.326, 14.214], [4.136, 2.759, 18.43], [1.312, 1.18, 17.231], [0.206, 4.004, 15.778], [2.449, 1.715, 12.466], [5.697, 6.382, 20.116], [7.32, 2.628, 14.256], [5.469, 3.767, 20.441], [0.651, 5.19, 14.195], [2.746, 4.294, 13.858], [9.072, 1.339, 20.228], [4.245, 9.837, 15.068], [6.218, 9.982, 14.486], [5.504, 4.454, 18.201], [8.363, 8.427, 16.755], [5.507, 1.046, 17.954], [0.803, 6.888, 15.415], [1.814, 3.307, 17.037], [9.046, 8.972, 20.245], [9.289, 4.965, 18.306], [7.451, 6.598, 13.17], [1.774, 8.558, 17.144], [9.069, 3.854, 20.31], [8.612, 7.658, 10.209], [1.588, 9.18, 20.032], [3.799, 0.957, 21.896]]}, "structure_after_r2SCAN": {"cell_angstrom": [10.5, 10.5, 31.0], "elements": "O Si O O O O O O O O O O O Si Si Si O O Si Si O O O O Si Si O Si Si O Si O Si O O O O Si O Si Si O O O Si O O O O O Si O O O O O O O Si O Si O Si O O Si Si Si Si O O O Hf O O Hf Hf O O O O O O O O O O O O Hf O O O Hf O Hf O O O O O O Hf O Hf O O Hf Hf Hf O O Hf O O O Hf Hf O O O O Hf O Hf Hf O Hf O Hf O Hf O O Hf Hf O O O Hf O O O Hf O Bi Bi O Bi O O O Bi O O O Bi O O O Bi Bi Bi Bi O Bi O Bi Bi O O O O O", "tags": "011001110001000011001101111100011001001110000010100101100001111000110011111211222221112122211112112122211122112122221122112121221122211222111212111111111111111111111111111111", "positions_angstrom": [[9.02, 7.674, 5.954], [6.827, 4.084, 14.792], [0.752, 7.369, 10.568], [6.569, 7.898, 8.564], [5.704, 0.952, 7.606], [3.088, 10.093, 12.158], [5.583, 4.64, 13.868], [2.925, 1.266, 9.903], [7.184, 9.766, 6.017], [5.627, 4.313, 5.388], [6.888, 3.154, 7.273], [4.345, 3.806, 11.742], [9.786, 10.264, 5.914], [10.114, 6.482, 6.292], [3.222, 9.884, 6.235], [6.782, 3.162, 5.645], [6.259, 3.73, 16.211], [0.517, 7.379, 18.051], [4.653, 4.762, 6.654], [9.652, 3.538, 5.929], [4.153, 6.297, 12.503], [9.424, 1.618, 10.28], [3.261, 10.345, 7.787], [5.649, 2.659, 9.647], [4.712, 7.122, 11.234], [9.887, 7.988, 11.211], [5.574, 8.376, 11.746], [1.666, 7.334, 16.891], [9.175, 4.836, 8.551], [6.327, 1.685, 5.154], [5.993, 0.391, 6.082], [7.572, 10.082, 10.155], [2.009, 7.851, 9.636], [0.166, 2.249, 5.788], [3.303, 5.57, 6.23], [1.14, 2.748, 11.3], [5.41, 5.811, 7.62], [2.508, 6.942, 6.647], [9.385, 3.275, 12.369], [7.996, 2.526, 12.686], [7.82, 8.722, 9.257], [2.224, 7.022, 8.239], [3.272, 8.268, 6.154], [9.987, 6.098, 7.884], [8.67, 9.215, 6.445], [1.891, 0.118, 5.613], [7.989, 5.224, 14.592], [4.352, 3.371, 7.491], [8.152, 0.922, 12.376], [10.084, 5.055, 5.482], [0.534, 0.724, 6.317], [9.8, 4.262, 9.939], [1.067, 7.062, 5.935], [1.766, 9.428, 9.524], [5.611, 6.146, 10.262], [8.748, 9.251, 8.066], [8.274, 3.358, 5.073], [9.363, 3.619, 7.512], [5.638, 2.512, 8.079], [6.96, 3.294, 11.705], [8.795, 0.308, 11.0], [3.425, 7.649, 10.403], [10.131, 2.987, 10.915], [4.597, 10.316, 5.514], [0.81, 0.624, 7.946], [6.348, 6.304, 8.82], [5.498, 2.788, 11.245], [4.181, 4.776, 13.063], [2.168, 0.381, 8.836], [7.698, 5.417, 8.815], [5.213, 1.339, 11.886], [9.875, 9.634, 11.324], [0.691, 7.856, 20.238], [7.773, 7.734, 18.062], [9.485, 6.592, 19.947], [2.538, 1.092, 25.313], [2.473, 10.533, 21.545], [2.481, 1.45, 19.81], [4.287, 7.491, 25.745], [4.287, 10.298, 25.686], [7.786, 10.3, 25.694], [7.789, 2.241, 25.744], [4.288, 5.048, 25.691], [9.549, 7.29, 12.626], [7.81, 3.972, 22.065], [2.391, 6.747, 20.083], [9.527, 5.095, 23.737], [4.309, 6.491, 21.75], [9.536, 7.816, 23.93], [9.536, 1.094, 25.316], [6.036, 10.343, 23.732], [7.819, 9.209, 22.056], [0.701, 6.524, 21.867], [6.098, 10.567, 21.574], [0.811, 9.184, 22.012], [2.538, 6.343, 25.318], [7.218, 10.2, 16.279], [7.31, 8.06, 14.66], [9.526, 10.344, 23.732], [1.439, 0.476, 14.08], [7.785, 5.051, 25.699], [6.036, 5.095, 23.737], [6.038, 1.093, 25.317], [6.278, 9.315, 20.043], [6.042, 5.437, 21.688], [4.209, 9.208, 21.911], [4.287, 2.239, 25.744], [0.788, 3.679, 24.218], [0.798, 2.76, 20.39], [2.511, 5.422, 21.639], [2.535, 5.09, 23.735], [0.73, 3.643, 18.408], [4.289, 8.929, 24.215], [2.538, 2.564, 23.926], [6.038, 7.816, 23.932], [2.535, 10.339, 23.73], [2.523, 10.584, 18.074], [9.505, 5.433, 21.718], [0.785, 10.298, 25.683], [0.788, 7.491, 25.744], [0.834, 1.23, 21.799], [2.592, 3.964, 20.24], [0.788, 8.928, 24.214], [4.424, 10.526, 18.085], [7.787, 3.684, 24.221], [9.539, 10.584, 21.571], [7.789, 7.492, 25.746], [4.288, 3.68, 24.217], [0.765, 3.959, 22.068], [7.875, 2.766, 20.423], [0.789, 2.24, 25.743], [9.536, 6.345, 25.321], [6.04, 2.566, 23.932], [7.743, 3.742, 18.451], [7.799, 7.961, 20.25], [6.038, 6.344, 25.322], [9.538, 2.568, 23.93], [0.786, 5.049, 25.689], [7.796, 6.56, 21.866], [4.232, 2.762, 20.424], [4.299, 3.961, 22.12], [2.537, 7.813, 23.928], [7.778, 1.241, 21.831], [7.787, 8.933, 24.218], [2.761, 6.198, 17.024], [4.332, 7.919, 20.052], [4.52, 10.219, 10.67], [6.196, 1.516, 19.897], [2.589, 9.276, 14.432], [4.584, 3.018, 18.294], [1.94, 1.507, 16.935], [0.504, 4.194, 15.757], [2.466, 1.636, 12.658], [6.184, 6.612, 19.94], [7.426, 2.663, 14.182], [5.944, 4.024, 20.244], [0.814, 5.4, 14.176], [2.862, 4.466, 13.904], [9.545, 1.586, 20.057], [4.43, 10.157, 14.957], [6.39, 10.081, 14.351], [5.906, 4.798, 18.11], [8.66, 8.641, 16.538], [5.958, 1.349, 17.749], [0.895, 7.136, 15.406], [2.251, 3.642, 16.934], [9.509, 9.217, 20.058], [9.647, 5.082, 18.185], [7.525, 6.686, 13.113], [2.183, 8.949, 16.751], [9.573, 4.092, 20.176], [8.617, 7.678, 10.209], [2.074, 9.426, 19.774], [4.282, 1.193, 21.673]]}, "run_times": ["melt and quench of 2 cells with the learned potential PET-MAD, 64 runs (174 atoms): 2,103 to 5,799 s each on 4 vCPUs (AMD EPYC, Intel Xeon).", "r²SCAN relaxation, 127 runs (174 atoms): 125 to 728 s each on 16 vCPUs (AMD EPYC, Intel Xeon).", "HSE06 single point, 4 runs (174 atoms): 515 to 901 s each on 16 vCPUs (AMD EPYC)."]}